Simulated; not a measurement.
{"formula": "CsRbSiO3", "space_group": "C2/m", "property": "refractive index and optical absorption", "method": {"name": "r²SCAN by independent particles, moved to HSE06's gap, without excitons, local fields, phonons or spin–orbit coupling", "program": "dft", "known_error": "In our tests on 54 crystals with direct gaps over 1.2 eV, it missed the refractive index measured below the gap by 3% on average, while Abbe numbers were about a quarter too high, and absorption near the edge was often only half the measured."}, "notes": ["The remaining notes are on the crystal's structure and ground state.", "The gap in r²SCAN is typically 20 to 30% too narrow, by our tests."], "structure": {"cell": {"a": 11.723, "b": 6.134, "c": 8.411, "beta": 128.94}, "sites": [["Cs", "4i", 0.192, 0, 0.7935], ["Rb", "4i", 0.4367, 0, 0.6601], ["Si", "4i", 0.1165, 0, 0.1767], ["O", "4g", 0, 0.1951, 0], ["O", "4i", 0.119, 0, 0.3683], ["O", "4i", 0.2719, 0, 0.2252]], "relaxed_in": "r²SCAN", "starting_structure": "a calculated one from the Open Quantum Materials Database"}, "values": {"refractive_index_at_long_wavelengths": 1.62, "electronic_permittivity": 2.62, "refractive_index_at_589_nm": 1.63, "refractive_index_at_589_nm_by_polarisation": {"along b": 1.62, "perpendicular to the ab plane": 1.63, "along a": 1.64}, "birefringence_at_long_wavelengths": 0.019, "birefringence_at_589_nm": 0.02, "abbe_number": 61, "onset_of_direct_absorption_at_1_per_μm_eV": 6.58, "onset_above_band_gap_eV": 1.0, "onset_of_direct_absorption_at_10_per_μm_eV": 7.14, "direct_absorption_at_589_nm_per_μm": 0, "efficiency_of_an_ideal_solar_cell_0.5_μm_thick_by_direct_absorption_percent": 0.0}, "ground_state": {"method": "r²SCAN", "program": "dft", "energy_above_hull_meV_per_atom": 16, "magnetic_order": "none"}, "notes_on_the_results": {"notes": ["Every transition is moved up by 0.95 eV, which makes the least direct gap 5.72 eV, as in HSE06. The band gap in HSE06 is 5.58 eV, and without phonons nothing is absorbed between the two.", "The transition across r²SCAN's least direct gap, at Γ, is weak: its Kane energy 2|p|²/m is 0.23 eV, as a mean over polarisations. The first transition at that point whose mean Kane energy is 1 eV or more lies 0.86 eV higher.", "Direct absorption that is under 1 per μm, but can still matter in a thick piece, begins at the least direct gap of 5.72 eV.", "Some polarisation reaches 1 per μm at 6.28 eV, and at 6.64 eV all of them do, a spread of 0.36 eV. The first polarisation lies at 8° from a and the last along b, 90° apart.", "Up to 13 eV, the mean ε₂, smoothed by 0.1 eV, has peaks of 2.2 at 9.1 eV, 2.0 at 10.3 eV and 1.9 at 11.7 eV.", "The onsets share the error of HSE06's gap. In our tests on crystals other than halides to which it gave 4 to 6 eV, HSE06 missed 14 measured band gaps by 0.4 eV on average, nearly always too narrow, and 28 edges of absorption by as much, either way."]}, "run_times": {"this_property": ["HSE06 single point with band energies (12 atoms, 3×3×3 k-mesh, bands at 5 k-points): 18 s on 16 vCPUs (Intel Xeon).", "r²SCAN single point with independent-particle optics (12 atoms, 72 k-points, 36-point k-mesh for the optics, 86 bands, k·p interpolation between the k-points): 37 s on 4 vCPUs (Intel Xeon).", "r²SCAN single point with independent-particle optics (12 atoms, 72 k-points, 1 k-point for the optics, 28 empty bands): 15 s on 4 vCPUs (Intel Xeon).", "Together these used 8.3 vCPU-minutes."]}}